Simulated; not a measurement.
{"series": "Loss of a proton from Ti(IV) with n × malonate, at a net charge of 0", "what_changes": "the number of ligands, n", "about": "These values are gathered from the members' own records, and the series may have further members that aren't given here. A pair of members is compared in the methods that have both. The methods disagree on it if two put it in opposite orders, each by more than any stated margin, and it's otherwise too close to tell if one is within that margin. Signs are counted likewise. A percentage is null where the mean size is within the margin. Agreement between methods doesn't show that they're right.", "quantities": [{"quantity": "pKa, with 12 outer waters", "methods_and_checks": ["Single points in def2-TZVPD and SMD water, with any CCSD(T) in a local approximation (DLPNO) and near its basis limit, on B3LYP-D4's structures and vibrations of the lowest forms that a learned potential proposed, at 25 °C. Any CCSD(T) has ωB97M-V's outer waters. All methods share their arrangements, which scatter by about 6 kJ/mol a solute, so small differences between members may be chance. Against 183 pKa values of complexes and oxoacids that were measured, or follow from measured constants, ωB97M-V's values with 12 outer waters were 1.6 powers of ten off on average (26% of their mean size), with a mean error of −0.3. The other methods' average misses were: PBE0-D3(BJ) 2.2, r²SCAN-D4 2.6, CCSD(T) 2.1 (on 81). Between like-charged cases that differ only in the ion or the ligand, the 1548 changes were off by 55% of their measured mean size, and 90% of the 1221 of a power of ten or more had the right sign. Within one oxidation state, the 563 changes were off by 80% of their measured mean size, and 85% of the 362 of a power of ten or more had the right sign. The check of ωB97M-V, whose marks were 2 powers of ten, 50% and 85%, was missed. ", {"for": ["n = 1"], "about": "The local approximation can err more for a metal's oxo ions than for other species. On seven such reactions it was within 0.04 eV of canonical CCSD(T) for four, and off by 1.0, 2.2 and 2.3 powers of ten for the rest, the last being for HMnO₄'s pKa with no outer waters, which it puts at −2.0 against the canonical −4.3 (about 50% off)."}], "members": [{"member": "n = 1", "note": "[TiO(C₃H₂O₄)(H₂O)₃] ⇌ [Ti(C₃H₂O₄)(OH)₃(H₂O)]⁻ + H⁺.", "ωB97M-V": 3.0, "PBE0-D3(BJ)": 2.5, "r²SCAN-D4": 1.0}, {"member": "n = 2", "note": "[Ti(C₃H₃O₄)₂(OH)₂(H₂O)] ⇌ [Ti(C₃H₂O₄)₂(OH)(H₂O)]⁻ + H₂O + H⁺.", "ωB97M-V": -0.7, "PBE0-D3(BJ)": -2.7, "r²SCAN-D4": -2.2}]}, {"quantity": "pKa, with no outer waters", "methods_and_checks": ["Single points in def2-TZVPD and SMD water, with any CCSD(T) in a local approximation (DLPNO) and near its basis limit, on B3LYP-D4's structures and vibrations of the lowest forms that a learned potential proposed, at 25 °C. Each species' form was chosen by ωB97M-V, allowing for outer waters, and so needn't be its lowest without them, or in another method. Against 184 pKa values of complexes and oxoacids that were measured, or follow from measured constants, ωB97M-V's values with no outer waters were 3.7 powers of ten off on average (61% of their mean size), with a mean error of −1.6. The other methods' average misses were: PBE0-D3(BJ) 3.7, r²SCAN-D4 3.6, LC-ωPBE-D3(BJ) 3.8, CCSD(T) 4.3 (on 98). Between like-charged cases that differ only in the ion or the ligand, the 1583 changes were off by 91% of their measured mean size, and 87% of the 1256 of a power of ten or more had the right sign. Within one oxidation state, the 564 changes were off by 118% of their measured mean size, and 85% of the 363 of a power of ten or more had the right sign. The check of ωB97M-V, whose marks were 2 powers of ten, 50% and 85%, was missed. ", {"for": ["n = 1"], "about": "The local approximation can err more for a metal's oxo ions than for other species. On seven such reactions it was within 0.04 eV of canonical CCSD(T) for four, and off by 1.0, 2.2 and 2.3 powers of ten for the rest, the last being for HMnO₄'s pKa with no outer waters, which it puts at −2.0 against the canonical −4.3 (about 50% off)."}], "members": [{"member": "n = 1", "note": "[TiO(C₃H₂O₄)(H₂O)₃] ⇌ [Ti(C₃H₂O₄)(OH)₃(H₂O)]⁻ + H⁺.", "ωB97M-V": -0.1, "PBE0-D3(BJ)": 2.1, "r²SCAN-D4": -0.2, "LC-ωPBE-D3(BJ)": 3.7}, {"member": "n = 2", "note": "[Ti(C₃H₃O₄)₂(OH)₂(H₂O)] ⇌ [Ti(C₃H₂O₄)₂(OH)(H₂O)]⁻ + H₂O + H⁺.", "ωB97M-V": -5.7, "PBE0-D3(BJ)": -3.4, "r²SCAN-D4": -4.3, "LC-ωPBE-D3(BJ)": -3.4}]}]}